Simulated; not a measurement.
{"formula": "Na2Tl2PdO6", "space_group": "C2/m", "property": "orbital make-up of the electronic states", "method": {"name": "r²SCAN, with Löwdin's projections of the states", "program": "our DFT code", "known_error": "In our tests on 61 crystals, our DFT code and VASP agreed within 0.05 eV on a centre and 1 point on a share nine times in ten, but another choice of orbitals often changes a share by 10 to 60% of itself, and typically moves a centre by 0.1 eV, or by 0.3 for an early metal's d and 0.7 for a metal's p."}, "notes": ["Our DFT code projects the states on free atoms' orbitals, made orthogonal by Löwdin's method, and our own script averages over energy, so counts and shares are approximate.", "A shell's centre is the mean energy of the middle 80% of its filled states, over all its element's atoms, and its marks are the means around their 10% and 90% points. Its count includes its share of the bonds, so a formally empty shell has one too.", "What a shell has below the lowest energy that is counted, as in the 2s bands of N, O and F, is left out, so its count can be short.", "Energies are from the valence-band top, and states are counted down to −12 eV, or −17 for Tl 6s. A shell may have gaps between its marks, so its centre is a mean and needn't be a level. Weight in a distant band can pull a mark far out, and the centre too.", "The shares of the highest filled and the lowest empty state are means over any states that are degenerate with them. Those within 0.3 eV can differ, since a flatter band nearby can outweigh that state.", "These states are calculated without spin–orbit coupling, which would split Tl 6p.", "The remaining notes are on the crystal's structure and ground state.", "In our tests on compounds of Rh, Ir, Pd, Pt or Au with oxygen or a halogen, the gap in r²SCAN was typically 30 to 50% narrower than HSE06's, which may itself be too wide."], "caution": "Some of these results are doubtful; see the notes after them.", "structure": {"cell": {"a": 5.751, "b": 9.724, "c": 5.753, "beta": 107.82}, "sites": [["Na", "4g", 0, 0.1584, 0], ["Tl", "4h", 0, 0.3361, 0.5], ["Pd", "2c", 0, 0, 0.5], ["O", "4i", 0.2282, 0, 0.2986], ["O", "8j", 0.2064, 0.1515, 0.7037]], "relaxed_in": "r²SCAN", "starting_structure": "a calculated one from the Alexandria database"}, "values": {"filled_shells": {"Tl 6s": {"electrons_per_atom": 0.9, "centre_eV": -4.99, "lower_mark_eV": -6.0, "upper_mark_eV": -2.2}, "Tl 6p": {"electrons_per_atom": 0.7, "centre_eV": -2.96, "lower_mark_eV": -5.5, "upper_mark_eV": -0.8}, "Pd 4d": {"electrons_per_atom": 7.9, "centre_eV": -3.42, "lower_mark_eV": -5.4, "upper_mark_eV": -0.5}, "O 2p": {"electrons_per_atom": 4.9, "centre_eV": -2.2, "lower_mark_eV": -5.2, "upper_mark_eV": -0.4}}, "shares_within_0.3_eV_of_the_valence_band_top_percent": {"O 2p": 75, "Pd 4d": 19, "Tl 6p": 1, "the rest": 5}, "shares_within_0.3_eV_of_the_conduction_band_bottom_percent": {"O 2p": 36, "Tl 6s": 19, "Pd 4d": 4, "Tl 6p": 1, "the rest": 40}, "shares_of_the_highest_filled_state_percent": {"O 2p": 75, "Pd 4d": 20, "the rest": 5}, "shares_of_the_lowest_empty_state_percent": {"O 2p": 32, "Tl 6s": 18, "Pd 4d": 5, "the rest": 45}}, "ground_state": {"method": "r²SCAN", "program": "our DFT code", "energy_above_hull_meV_per_atom": 37, "magnetic_order": "none"}, "notes_on_the_results": {"notes": ["The rest of the states lies in shells that aren't named, such as most elements' outer s, or in no orbital, as between the atoms. At the conduction-band bottom it is so large that the named shells are a poor description. Most metals' empty p shells aren't projected on, so their neighbours' counts and shares take in part of that weight."]}, "run_times": {"this_property": ["Our DFT code, r²SCAN single point with density of states (11 atoms, 180 k-points, 1,440-point k-mesh for the density of states): 29 s on 16 vCPUs (Intel Xeon)."]}}